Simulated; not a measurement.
{"formula": "Nb4Ru5Zn", "space_group": "P4/mmm", "property": "magnetic ground state among collinear orders", "method": {"name": "r²SCAN", "program": "dft", "known_error": "On metals with no moment on V to Ni or in an f shell in our tests, it told rightly whether a magnet has a net moment or is an antiferromagnet in 4 of 7, gave moments to 7 of 18 that have no magnetic order, and made weak magnets' moments several times too large. Its competing phases and elements may have used any of our builds. Put on one zero, their energies agreed within 0.13 meV per atom in nine of ten, but about one magnetic run in fifty ended in another state."}, "notes": ["The moments are spins alone, and a site's is that within a sphere whose radius is about 0.4 of its atom's shortest bond.", "A label such as Nb1 counts that element's sites, in the structure's order.", "The polarisation is averaged over about 0.1 eV.", "r²SCAN can give a metal moments that are too large, or that the real one lacks, and can choose the wrong order."], "caution": "Some of these results are doubtful; see the notes after them.", "values": {"magnetic_order": "ferromagnetic", "kind_of_order_is_decided_in_this_method": false, "net_moment_μB_per_formula_unit": 0.88, "magnetisation_T": 0.067, "site_moments_μB": {"Nb1": 0.06, "Ru1": 0.41, "Ru2": 0.19}, "spin_polarisation_at_fermi_level_percent": 42, "list_of_orders": [{"order": "parallel spins", "energy_meV_per_magnetic_atom": 0}, {"order": "spins opposed in none of the Ru1–Ru1 pairs at 3.16 Å and all of the Ru2–Ru2 pairs at 9.08 Å", "energy_meV_per_magnetic_atom": 2.0}, {"order": "spins opposed in half of the Ru1–Ru1 pairs at 3.16 Å (0.2 μB on only 1/3 of the Ru)", "energy_meV_per_magnetic_atom": 25}]}, "structure": {"cell": {"a": 3.159, "c": 15.371}, "sites": [["Nb", "2g", 0, 0, 0.1027], ["Nb", "2g", 0, 0, 0.3118], ["Ru", "1c", 0.5, 0.5, 0], ["Ru", "2h", 0.5, 0.5, 0.2047], ["Ru", "2h", 0.5, 0.5, 0.4027], ["Zn", "1b", 0, 0, 0.5]], "relaxed_in": "r²SCAN", "starting_structure": "a calculated one from the Alexandria database"}, "ground_state": {"method": "r²SCAN", "program": "dft", "energy_above_hull_meV_per_atom": 55}, "notes_on_the_results": {"notes": ["By their coarse meshes of k-points, the list's energies can be several meV off.", "The magnetic order is undecided, since the lowest states are too close to rank with confidence. One of them has opposed spins and no net moment, and the values are for another.", "This is the lowest state found from 15 collinear starts. The list's distances and energies, per magnetic atom, are from rougher runs with fewer k-points, on the structure relaxed from parallel spins. With the full k-points, and relaxed only where that promised a gain, the best other state lies 0.3 meV per magnetic atom higher. The list leaves out the state without moments, which lies at +26. The atoms that count as magnetic here are 1/5 of the Ru.", "The ground state leaves out spin–orbit coupling, which is strong on Ru, and can change or remove the moments, and with them the order and any gap."]}}